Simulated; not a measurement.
{"formula": "MgNi6Ge6", "space_group": "P6/mmm", "property": "relaxed structure and formation energy", "method": {"name": "r²SCAN", "program": "dft", "known_error": "On alloys and other crystals with few anions or none in our tests, it missed measured formation enthalpies by 0.05 eV per atom and volumes by 1.5% on average. Its competing phases and elements may have used one too. Put on one zero, their energies agreed within 0.13 meV per atom in nine of ten, but about one magnetic run in fifty ended in another state."}, "notes": ["A learned potential took the relaxation's first steps, and DFT finished it. No distortion of lower symmetry was looked for, except any that an order of spins or orbitals brings, so the crystal may be unstable against one.", "The hull is built from a list of measured and predicted phases of these elements, in the same method. Most of those were relaxed by a learned potential and then loosely by DFT, which in a few left the potential's cell as it was.", "In our tests the cohesive energies of 22 transition metals missed by 0.4 eV per atom on average, and a compound carries its elements' errors in proportion.", "The states at the Fermi level are averaged over about 0.1 eV.", "A label such as Ge1 counts that element's sites, in the structure's order.", "The formation energy is relative to hcp Mg, ferromagnetic fcc Ni and diamond Ge.", "Our list of phases has no other structure of this formula, so none was compared."], "structure": {"cell": {"a": 5.042, "c": 7.79}, "sites": [["Mg", "1a", 0, 0, 0], ["Ni", "6i", 0.5, 0, 0.2504], ["Ge", "2c", "1/3", "2/3", 0], ["Ge", "2d", "1/3", "2/3", 0.5], ["Ge", "2e", 0, 0, 0.3397]], "relaxed_in": "r²SCAN", "before_relaxation": {"source": "a calculated one from the Materials Project", "space_group": "P6/mmm", "cell": {"a": 5.101, "c": 7.839}, "sites": [["Mg", "1a", 0, 0, 0], ["Ni", "6i", 0.5, 0, 0.2491], ["Ge", "2c", "1/3", "2/3", 0], ["Ge", "2d", "1/3", "2/3", 0.5], ["Ge", "2e", 0, 0, 0.3395]]}}, "values": {"formation_energy_eV_per_atom": -0.214, "energy_above_hull_meV_per_atom": 74, "cohesive_energy_eV_per_atom": 4.28, "band_gap_eV": 0.0, "states_at_fermi_level_per_eV_per_atom": 0.54, "unenhanced_sommerfeld_coefficient_mJ_per_K2_per_mol_of_atoms": 1.28, "density_g_per_cm3": 7.86, "volume_Å3_per_atom": 13.2, "magnetic_order": "none", "dimensions_of_bonding": 3, "is_polar": false, "nearest_neighbours_Å": {"Ni–Ge": 2.43, "Ge–Ge": 2.5, "Mg–Ge": 2.65}, "neighbours": {"Mg": "8 Ge (2 at 2.65 and 6 at 2.91 Å)", "Ni": "6 Ge (4 at 2.43 and 2 at 2.62 Å) and 4 Ni at 2.52 Å", "Ge1": "6 Ni at 2.43 Å, 3 Mg at 2.91 Å and 3 Ge at 2.91 Å", "Ge2": "6 Ni at 2.43 Å and 3 Ge at 2.91 Å", "Ge3": "1 Ge at 2.50 Å, 6 Ni at 2.62 Å and 1 Mg at 2.65 Å"}, "shortest_distances_of_other_pairs_Å": {"Mg–Ni": 3.19}, "lowest_mixture_of_other_formulas": [{"formula": "NiGe", "space_group": "Pnma", "share_of_atoms": 0.654, "formation_energy_eV_per_atom": -0.263, "structure_is_from": "the Materials Project"}, {"formula": "Mg4Ni7Ge6", "space_group": "Im-3m", "share_of_atoms": 0.327, "formation_energy_eV_per_atom": -0.354, "structure_is_by_analogy": true}, {"formula": "Ge", "share_of_atoms": 0.019}], "energy_above_that_mixture_meV_per_atom": 74}, "notes_on_the_results": {"notes": ["The relaxed crystal is itself among the listed phases, one from the Materials Project, and the Materials Project or the COD lists a sample in its space group.", "No lower state came from starting with parallel or opposed spins."]}, "run_times": {"relaxation_and_ground_state": ["r²SCAN single point, 8 runs (13 atoms): from 7 s (245 k-points, light settings) to 26 s (245 k-points, spin-polarised, light settings) on 4 vCPUs (AMD EPYC), summing to 2.2 min.", "r²SCAN single point, 4 runs (spin-polarised, light settings): from 9 s (26 atoms, 147 k-points) to 16 s (13 atoms, 245 k-points) on 16 vCPUs (AMD EPYC), summing to 48 s.", "r²SCAN relaxation (13 atoms, 320 k-points, 6 steps): 12 s on 16 vCPUs (AMD EPYC).", "r²SCAN single point with band energies (13 atoms, 320 k-points, bands at 129 k-points): 11 s on 16 vCPUs (AMD EPYC).", "Together these used 28 vCPU-minutes."]}}